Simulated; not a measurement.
{"formula": "La2ScSi2", "space_group": "P4/mbm", "property": "plasma frequency and Fermi velocity", "method": {"name": "r²SCAN", "program": "The DFT code and BoltzTraP2 26.3.1", "known_error": "In our tests on 28 metals, its plasma frequencies missed the measured ones by 13% in the median and were mostly too high, most of all in the magnets Fe and FeSn, at 1.7 and 2.6 times the measured."}, "notes": ["BoltzTraP2 interpolated the bands from 96 irreducible k-points. The sums over the Fermi surface are at 300 K, without spin–orbit coupling. The plasma frequency is Drude's, unscreened. All electrons are taken to have one mean free path λ, which isn't calculated. Correlations that make electrons heavier are left out.", "These are the figures of the magnetic order that is given, and can change much with that order."], "caution": "The crystal's structure or ground state is in some doubt; see the notes after the results.", "structure": {"cell": {"a": 7.491, "c": 4.561}, "sites": [["La", "4g", 0.1776, 0.6776, 0], ["Sc", "2b", 0, 0, 0.5], ["Si", "4h", 0.3833, 0.8833, 0.5]], "relaxed_in": "r²SCAN", "starting_structure": "a calculated one from the Materials Project"}, "values": {"plasma_frequency_eV": 2.16, "rms_fermi_velocity_1e5_m_per_s": 2.82, "resistivity_times_mean_free_path_1e-16_ohm_m2": 32.2, "lowest_plasma_frequency_eV": 2.06, "highest_plasma_frequency_eV": 2.2, "resistivity_times_mean_free_path_along_best_axis_1e-16_ohm_m2": 30.8, "resistivity_times_mean_free_path_along_worst_axis_1e-16_ohm_m2": 35.4, "spin_polarisation_of_current_percent": 6}, "ground_state": {"method": "r²SCAN", "program": "dft", "energy_above_hull_meV_per_atom": 15, "magnetic_order": "ferromagnetic", "kind_of_order_is_decided_in_this_method": false}, "notes_on_the_results": {"notes": ["The plasma frequency is 2.20 eV in the ab plane and 2.06 along c, with a root mean square of 2.16.", "The resistivity times λ is 30.8 × 10⁻¹⁶ Ω m² in the ab plane and 35.4 along c, with a harmonic mean of 32.2.", "The mean plasma frequency is 1.57 eV for the majority spin and 1.48 eV for the minority spin, which add in squares. In these sums the two spins have 0.32 and 0.25 states per eV and atom, with root-mean-square velocities of 2.73 and 2.93 × 10⁵ m/s. With one relaxation time, the current's spin polarisation is 6%, in favour of the majority spin.", "The remaining notes are on the crystal's structure and ground state.", "The magnetic order is undecided, since the lowest states are too close to rank with confidence. DFT often gives a metal weak moments that the real one lacks, so this one's may not be real."]}, "run_times": {"this_property": ["r²SCAN single point with band energies, 3 runs (10 atoms, 350 k-points, spin-polarised): from 12 s (bands at 42 k-points) to 35 s (bands at 320 k-points) on 16 vCPUs (AMD EPYC), summing to 65 s.", "BoltzTraP2, band interpolation and Boltzmann transport, 2 runs (10 atoms, 14 bands): 3 s (42 irreducible k-points) and 4 s (96 irreducible k-points) on 4 vCPUs (AMD EPYC).", "Together these used 18 vCPU-minutes."]}}